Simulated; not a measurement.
{"formula": "Cs2CO3", "space_group": "P2_1/c", "property": "an error bar on a formation energy", "method": {"name": "BEEF-vdW's ensemble, starting from the crystal as relaxed in r²SCAN", "program": "VASP 6.6.1", "settings": {"compare": "elements"}, "run_in": "BEEF-vdW", "as_run": ["Energies in BEEF-vdW, by VASP. Each spread is one standard deviation over its ensemble of functionals, with the structures and densities held.", "The crystal was relaxed again in BEEF-vdW, and its volume grew by 8.5%."], "by_quantity": ["formation energy: BEEF-vdW, with its ensemble's spread"], "in_general": "The crystal, its elements and competing phases are relaxed in BEEF-vdW, which has an ensemble of variants (Wellendorff et al., 2012). All variants are GGAs with the same dispersion, so their spread misses shared errors. Of our 124 nonmagnetic compounds, 65% had a measured enthalpy within one spread. BEEF-vdW's formation enthalpies averaged 0.18 eV per atom too shallow for insulators, 0.12 for carbides, nitrides and borides, and about right for intermetallics. VASP gives the energies, their parts, forces and stresses, and ASE makes the ensemble's members from the parts. Our own scripts step the structures to their minima, take differences between phases, and work out the members' spread and shares."}, "notes": ["Energies in BEEF-vdW, by VASP. Each spread is one standard deviation over its ensemble of functionals, with the structures and densities held.", "It wasn't set against any competing phase."], "caution": "Some of these results are doubtful; see the notes after them.", "structure": {"cell": {"a": 6.105, "b": 10.106, "c": 8.301, "beta": 97.15}, "sites": [["Cs", "4e", 0.2453, 0.1976, 0.4857], ["Cs", "4e", 0.2528, 0.5886, 0.3324], ["C", "4e", 0.2675, 0.5708, 0.7389], ["O", "4e", 0.1331, 0.606, 0.8395], ["O", "4e", 0.2458, 0.044, 0.1688], ["O", "4e", 0.4252, 0.6487, 0.7073]], "relaxed_in": "r²SCAN", "starting_structure": "a calculated one from the Materials Project"}, "values": {"formation_energy_in_BEEF-vdW_in_eV_per_atom": "-1.78 (relaxed again to a volume 8% larger than its ground state's)", "spread_of_the_formation_energy_over_BEEF-vdW's_ensemble_in_eV_per_atom": "0.149 (relaxed again to a volume 8% larger than its ground state's)"}, "notes_on_the_results": {"notes": ["The crystal was relaxed again in BEEF-vdW, and its volume grew by 8.5%.", "Formation energy: −1.780 eV per atom, with a spread of 0.149, from bcc Cs (space group Im-3m), graphite (space group P6_3/mmc) and O₂ molecules.", "In BEEF-vdW the crystal relaxed again to a volume 8% larger than its ground state's. So a difference from a value for the ground state's structure may be partly the structure's."], "on_the_method": {"uncertainty_of_the_calculation": {"formation energy": "0.15 eV per atom"}}}, "run_times": {"this_calculation": ["VASP, BEEF-vdW single point, 2 runs (24 atoms): 60 s (12 k-points, light settings) and 3.3 min (45 k-points) on 32 vCPUs (AMD EPYC).", "The learned potential PET-OMat, finite-difference Hessian to precondition DFT's relaxation (24 atoms): 15 s on 4 vCPUs (AMD EPYC).", "VASP, BEEF-vdW relaxation (24 atoms, 12 k-points, 8 steps): 9.8 min on 32 vCPUs (AMD EPYC).", "VASP, BEEF-vdW single point with its error ensemble (24 atoms, 45 k-points): 3.3 min on 32 vCPUs (AMD EPYC).", "VASP, BEEF-vdW single point with its error ensemble, 3 runs: from 15 s (1 atom, 10×10×10 k-mesh) to 4.4 min (2 atoms, 1 k-point, spin-polarised) on 16 vCPUs (AMD EPYC), summing to 5.2 min.", "Together these used 11 vCPU-hours."]}}